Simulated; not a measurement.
{"formula": "CaPO3F·2H2O", "space_group": "P-1", "property": "electronic permittivity and Born charges", "method": {"name": "HSE06 perturbation theory, with the ions held, on the structure from r²SCAN+rVV10", "program": "dft", "known_error": "In our tests of HSE06 on 19 crystals without moments, the electronic permittivity was typically 2% from the measured one, and at worst 35% too low, but no tested crystal was molecular or hydrogen-bonded."}, "notes": ["The indices and the reflectance, at normal incidence, hold well below the gap and above the vibrations, and the polarisability is by Clausius and Mossotti's relation. A single permittivity is a mean over directions, and the single index and the reflectance follow from the mean electronic permittivity. The principal indices are listed lowest first, and the birefringence is their spread.", "Tensors have x along a and y in the plane of a and b, and a Born tensor is that of the atom at its site's listed position, with a row for each direction of the field. An element's sites are numbered in the structure's order.", "The structure's stability wasn't tested in HSE06.", "The remaining notes are on the crystal's structure and ground state.", "The gap in r²SCAN+rVV10 is typically 20 to 30% too narrow, by our tests."], "structure": {"cell": {"a": 5.702, "b": 5.96, "c": 8.252, "alpha": 109.26, "beta": 92.33, "gamma": 113.85}, "sites": [["Ca", "2i", 0.0251, 0.3282, 0.1493], ["H", "2i", 0.1129, 0.8656, 0.3668], ["H", "2i", 0.1937, 0.7764, 0.5101], ["H", "2i", 0.2255, 0.2943, 0.4785], ["H", "2i", 0.394, 0.2122, 0.3395], ["P", "2i", 0.4445, 0.1494, 0.8469], ["O", "2i", 0.0804, 0.7103, 0.3949], ["O", "2i", 0.2528, 0.1493, 0.967], ["O", "2i", 0.2238, 0.2152, 0.3549], ["O", "2i", 0.2692, 0.6963, 0.0671], ["O", "2i", 0.3601, 0.8678, 0.7162], ["F", "2i", 0.4128, 0.3066, 0.7306]], "relaxed_in": "r²SCAN+rVV10", "starting_structure": "a measured one from the Crystallography Open Database"}, "values": {"electronic_permittivity": 2.3, "refractive_index": 1.52, "principal_refractive_indices": [1.496, 1.517, 1.537], "birefringence": 0.041, "reflectance_below_the_gap": 0.042, "electronic_polarisability_Å3_per_formula_unit": 8.56, "electronic_permittivity_tensor": [[2.33, 0.04, -0.03], [0.04, 2.28, 0.02], [-0.03, 0.02, 2.29]], "born_charges_e": [{"site": "Ca", "mean": 2.4, "tensor": [[2.4, 0.13, 0], [0.15, 2.54, -0.01], [-0.05, 0.01, 2.25]]}, {"site": "H1", "mean": 0.51, "tensor": [[0.43, -0.07, -0.03], [-0.09, 0.75, -0.14], [-0.03, -0.12, 0.36]]}, {"site": "H2", "mean": 0.64, "tensor": [[0.46, -0.02, 0.27], [0.01, 0.27, 0], [0.33, -0.1, 1.19]]}, {"site": "H3", "mean": 0.51, "tensor": [[0.54, 0.02, -0.17], [0.04, 0.44, -0.05], [-0.16, -0.04, 0.55]]}, {"site": "H4", "mean": 0.67, "tensor": [[1.2, -0.12, -0.27], [-0.17, 0.41, 0.05], [-0.35, 0.03, 0.39]]}, {"site": "P", "mean": 3.2, "tensor": [[3.33, 0.29, -0.13], [0.32, 3.16, 0.14], [-0.07, 0.27, 3.13]]}, {"site": "O1", "mean": -1.12, "tensor": [[-0.97, 0.04, 0.04], [0.07, -0.98, 0.01], [0.03, 0.03, -1.39]]}, {"site": "O2", "mean": -1.55, "tensor": [[-1.88, -0.21, 0.62], [-0.24, -1.32, -0.01], [0.64, -0.04, -1.45]]}, {"site": "O3", "mean": -1.13, "tensor": [[-1.34, 0.14, 0.16], [0.17, -1.13, 0.11], [0.2, 0.14, -0.91]]}, {"site": "O4", "mean": -1.58, "tensor": [[-1.88, -0.43, -0.45], [-0.39, -1.5, -0.07], [-0.45, -0.14, -1.35]]}, {"site": "O5", "mean": -1.6, "tensor": [[-1.54, 0.03, 0.18], [-0.04, -1.44, -0.43], [0.13, -0.42, -1.83]]}, {"site": "F", "mean": -0.95, "tensor": [[-0.74, 0.19, -0.2], [0.18, -1.19, 0.41], [-0.21, 0.38, -0.94]]}]}, "ground_state": {"method": "r²SCAN+rVV10", "program": "dft", "energy_above_hull_meV_per_atom": 27, "magnetic_order": "none"}, "notes_on_the_results": {"notes": ["Light that passes straight through the layers has indices of 1.501 and 1.535, which differ by 0.033.", "The remaining notes are on the crystal's structure and ground state.", "Its volume ends 5% smaller than in the measured structure from which it began. The calculation leaves out thermal and zero-point expansion."]}, "run_times": {"this_property": ["HSE06 single point (24 atoms, 12 k-points): 8 s on 16 vCPUs (AMD EPYC).", "HSE06 DFPT permittivity and Born charges with their ground state (24 atoms, 12 k-points, further k-points of its own for the field's response): 63 s on 16 vCPUs (AMD EPYC).", "Together these used 19 vCPU-minutes."]}}